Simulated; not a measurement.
{"formula": "Sr6Mg2N", "space_group": "Fm-3m", "property": "relaxed structure and formation energy", "method": {"name": "r²SCAN", "program": "dft", "known_error": "On alloys and other crystals with few anions or none in our tests, it missed measured formation enthalpies by 0.05 eV per atom and volumes by 1.5% on average. Its competing phases and elements may have used one too. Put on one zero, their energies agreed within 0.13 meV per atom in nine of ten, but about one magnetic run in fifty ended in another state."}, "notes": ["A learned potential took the relaxation's first steps, and DFT finished it. No distortion of lower symmetry was looked for, except any that an order of spins or orbitals brings, so the crystal may be unstable against one.", "The hull is built from a list of measured and predicted phases of these elements, in the same method. Most of those were relaxed by a learned potential and then loosely by DFT, which in a few left the potential's cell as it was.", "The states at the Fermi level are averaged over about 0.1 eV.", "The formation energy is relative to fcc Sr (ferromagnetic in r²SCAN, unlike the real metal; the moments lower that metal by about 8 meV per Sr atom), hcp Mg and N₂ molecules.", "Our list of phases has no other structure of this formula, so none was compared."], "caution": "Some of these results are doubtful; see the notes after them.", "values": {"formation_energy_eV_per_atom": -0.258, "energy_above_hull_meV_per_atom": 7, "cohesive_energy_eV_per_atom": 2.37, "band_gap_eV": 0.0, "states_at_fermi_level_per_eV_per_atom": 0.79, "unenhanced_sommerfeld_coefficient_mJ_per_K2_per_mol_of_atoms": 1.86, "density_g_per_cm3": 2.89, "volume_Å3_per_atom": 37.59, "magnetic_order": "ferromagnetic", "kind_of_order_is_decided_in_this_method": true, "net_moment_μB_per_formula_unit": 1.21, "dimensions_of_bonding": 3, "is_polar": false, "nearest_neighbours_Å": {"Sr–N": 2.6, "Sr–Mg": 3.91}, "neighbours": {"Sr": "1 N at 2.60 Å, 4 Sr at 3.68 Å and 4 Mg at 3.91 Å", "Mg": "12 Sr at 3.91 Å [cuboctahedron]", "N": "6 Sr at 2.60 Å [NSr₆ octahedron]"}, "lowest_mixture_of_other_formulas": [{"formula": "Sr", "share_of_atoms": 0.639}, {"formula": "Mg3N2", "space_group": "Ia-3", "share_of_atoms": 0.278, "formation_energy_eV_per_atom": -0.922, "structure_is_from": "the Materials Project"}, {"formula": "SrMg2", "space_group": "P6_3/mmc", "share_of_atoms": 0.083, "formation_energy_eV_per_atom": -0.111, "structure_is_from": "the Materials Project"}], "energy_above_that_mixture_meV_per_atom": 7}, "structure": {"cell": {"a": 11.061}, "sites": [["Sr", "24e", 0.2351, 0, 0], ["Mg", "8c", 0.25, 0.25, 0.25], ["N", "4a", 0, 0, 0]], "relaxed_in": "r²SCAN", "before_relaxation": {"source": "a guess, made by putting other elements into another crystal's structure, and relaxing or resizing it with learned potentials", "space_group": "Fm-3m", "cell": {"a": 11.058}, "sites": [["Sr", "24e", 0.2346, 0, 0], ["Mg", "8c", 0.25, 0.25, 0.25], ["N", "4a", 0, 0, 0]]}}, "notes_on_the_results": {"notes": ["The relaxed crystal is itself among the listed phases, one built by analogy with a form of Ca₆Mg₂N.", "DFT often gives a metal weak moments that the real one lacks, so this one's may not be real."]}, "run_times": {"relaxation_and_ground_state": ["The learned potential PET-MAD, first guess at the structure, which DFT may not use (9 atoms): 10 s on 4 vCPUs (AMD EPYC).", "r²SCAN single point, 6 runs (9 atoms): from 6 s (5×5×5 k-mesh, light settings) to 22 s (5×5×5 k-mesh, spin-polarised, light settings) on 4 vCPUs (AMD EPYC), summing to 85 s.", "r²SCAN single point (18 atoms, 64 k-points, spin-polarised, light settings): 12 s on 16 vCPUs (AMD EPYC).", "r²SCAN relaxation, 4 runs (9 atoms): from 8 s (7×7×7 k-mesh, 3 steps) to 12 s (7×7×7 k-mesh, spin-polarised, 2 steps) on 16 vCPUs (AMD EPYC), summing to 40 s.", "r²SCAN relaxation (9 atoms, 5×5×5 k-mesh, 5 steps): 14 s on 4 vCPUs (AMD EPYC).", "r²SCAN single point with band energies (9 atoms, 7×7×7 k-mesh, bands at 47 k-points, spin-polarised): 14 s on 16 vCPUs (AMD EPYC).", "Together these used 25 vCPU-minutes."]}}